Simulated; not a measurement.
{"formula": "RuZn2Si", "space_group": "P6_3/mmc", "property": "orbital make-up of the electronic states", "method": {"name": "r²SCAN, with Löwdin's projections of the states", "program": "our DFT code", "known_error": "In our tests on 61 crystals, our DFT code and VASP agreed within 0.05 eV on a centre and 1 point on a share nine times in ten, but another choice of orbitals often changes a share by 10 to 60% of itself, and typically moves a centre by 0.1 eV, or by 0.3 for an early metal's d and 0.7 for a metal's p."}, "notes": ["Our DFT code projects the states on free atoms' orbitals, made orthogonal by Löwdin's method, and our own script averages over energy, so counts and shares are approximate.", "A shell's centre is the mean energy of the middle 80% of its filled states, over all its element's atoms, and its marks are the means around their 10% and 90% points. Its count includes its share of the bonds, so a formally empty shell has one too.", "In our tests against measurement (in arXiv:1505.05245 and arXiv:2007.11150), r²SCAN put the d states of Zn and Cd 1.6 to 3.2 eV too high.", "Energies are from the Fermi level, and states are counted down to −12 eV, or −17 for Zn 3d and Si 3p. A shell may have gaps between its marks, so its centre is a mean and needn't be a level. Weight in a distant band can pull a mark far out, and the centre too.", "Densities of states are of both spins, and are converged to about 5%, except beside narrow peaks and in dips. Those at the Fermi level are averaged over about 0.1 eV, so beside a steep edge they take in its tail.", "The rest of the states lies in shells that aren't named, such as most elements' outer s, or in no orbital, as between the atoms. Most metals' empty p shells aren't projected on, so their neighbours' counts and shares take in part of that weight."], "structure": {"cell": {"a": 3.98, "c": 8.512}, "sites": [["Ru", "2c", "1/3", "2/3", 0.25], ["Zn", "4f", "1/3", "2/3", 0.5656], ["Si", "2b", 0, 0, 0.25]], "relaxed_in": "r²SCAN", "starting_structure": "a calculated one from the Alexandria database"}, "values": {"filled_shells": {"Ru 4d": {"electrons_per_atom": 7.9, "centre_eV": -2.65, "lower_mark_eV": -5.7, "upper_mark_eV": -0.9}, "Zn 3d": {"electrons_per_atom": 10.0, "centre_eV": -7.24, "lower_mark_eV": -7.7, "upper_mark_eV": -6.6}, "Si 3p": {"electrons_per_atom": 3.0, "centre_eV": -3.9, "lower_mark_eV": -7.2, "upper_mark_eV": -0.9}}, "states_at_the_fermi_level_per_eV_per_atom": 0.37, "mean_states_per_eV_per_atom_in_ranges_from_the_fermi_level": {"−1.5 to 0 eV": 0.52, "−0.3 to 0 eV": 0.47, "0 to 0.3 eV": 0.29, "0 to 1.5 eV": 0.21}, "shares_at_the_fermi_level_percent": {"Ru 4d": 43, "Si 3p": 25, "Zn 3d": 1, "the rest": 30}, "states_at_the_fermi_level_per_eV_per_atom_of_its_element": {"Ru 4d": 0.63, "Zn 3d": 0.011, "Si 3p": 0.37}}, "ground_state": {"method": "r²SCAN", "program": "our DFT code", "energy_above_hull_meV_per_atom": 89, "magnetic_order": "none"}, "notes_on_the_results": {"notes": ["Within 1.5 eV of the Fermi level the density of states, per eV and atom and averaged over about 0.1 eV, is highest (0.74) at −1.25 eV. Within 1.5 eV of the Fermi level it is lowest (0.13) at the upper end of that range."]}, "run_times": {"this_property": ["Our DFT code, r²SCAN single point with density of states (8 atoms, 400 k-points, 2,888-point k-mesh for the density of states): 43 s on 4 vCPUs (Intel Xeon)."]}}